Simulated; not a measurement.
{"formula": "Ac3US7", "space_group": "Cmcm", "property": "electric field gradients and quadrupole couplings", "method": {"name": "r²SCAN+rVV10", "program": "dft", "known_error": "In our tests on 74 crystals, none a known magnet or with a U, 83 quadrupole couplings lay typically 10% from the measured ones, but small ones can be far off, and in four salts with nearly degenerate d orbitals Fe's Mössbauer splittings were mostly 1.6 to 3 times too large."}, "notes": ["The gradients are for atoms at rest. Vzz is the tensor's principal value of largest size. A coupling is the size of eQVzz/h, for the isotope's tabulated quadrupole moment Q (Stone, IAEA, INDC(NDS)-0833, 2021). A site's number counts its element's sites in the structure's order.", "Spin–orbit coupling is left out, which can move the gradients at and beside U. In our tests it moved some heavy elements' by next to nothing, and Bi's in Bi₂Se₃ by over half.", "We haven't compared a gradient at Ac1 and Ac2 with measurement, so the known error doesn't cover it.", "The gradients are those of the magnetic state, whose order, uneven filling of the orbitals or slight distortion can give a site a gradient or an asymmetry that the structure's symmetry forbids. Where it makes a site's atoms differ, the largest is given. An NQR line leaves out the hyperfine field of that order, which would split it.", "The remaining notes are on the crystal's structure and ground state.", "A partly filled 5f shell has several states in r²SCAN, and a calculation can end in one that is up to 0.1 eV per atom above the lowest, with another gap and another ranking of the magnetic orders.", "The ground state's moments on uranium are the spins alone, without the orbital moments that spin–orbit coupling brings. The real moments on uranium, and their order, may be quite different, or they may vanish.", "r²SCAN puts the filled 5f levels of uranium too high and the empty ones too low, so the real gap may be much wider than r²SCAN's.", "With spin–orbit coupling a gap in r²SCAN+rVV10 is usually too narrow, so it needn't be nearer the real one than the gap without.", "r²SCAN+rVV10 can choose the wrong magnetic order, or give one to a crystal that really has none."], "caution": "Some of these results are doubtful; see the notes after them.", "structure": {"cell": {"a": 9.484, "b": 13.65, "c": 9.821}, "sites": [["Ac", "4a", 0, 0, 0], ["Ac", "8g", 0.2293, 0.2726, 0.25], ["U", "4b", 0, 0.5, 0], ["S", "4c", 0, 0.1327, 0.25], ["S", "4c", 0, 0.4304, 0.25], ["S", "4c", 0, 0.8723, 0.25], ["S", "16h", 0.2049, 0.3755, 0.5287]], "relaxed_in": "r²SCAN+rVV10", "starting_structure": "a calculated one from the Alexandria database"}, "values": {"sites": {"Ac1": {"Vzz_1e21_V_per_m2": 21.3, "asymmetry": 0.98}, "Ac2": {"Vzz_1e21_V_per_m2": -20.8, "asymmetry": 0.65}, "U": {"Vzz_1e21_V_per_m2": null}, "S1": {"Vzz_1e21_V_per_m2": -2.58, "asymmetry": 0.67, "Vzz_axis": "along a", "isotope": "33S", "quadrupole_coupling_size_MHz": 4.33, "highest_NQR_line_MHz": 2.32}, "S2": {"Vzz_1e21_V_per_m2": 0.77, "asymmetry": 0.33, "Vzz_axis": "along b", "isotope": "33S", "quadrupole_coupling_size_MHz": 1.29, "highest_NQR_line_MHz": 0.658}, "S3": {"Vzz_1e21_V_per_m2": -1.13, "asymmetry": 0.93, "Vzz_axis": "along a", "isotope": "33S", "quadrupole_coupling_size_MHz": 1.89, "highest_NQR_line_MHz": 1.07}, "S4": {"Vzz_1e21_V_per_m2": 0.79, "asymmetry": 0.6, "Vzz_axis": "at 54° to its shortest bond (to U)", "isotope": "33S", "quadrupole_coupling_size_MHz": 1.32, "highest_NQR_line_MHz": 0.698}}}, "ground_state": {"method": "r²SCAN+rVV10", "program": "dft", "energy_above_hull_meV_per_atom": 70, "magnetic_order": "antiferromagnetic"}, "notes_on_the_results": {"notes": ["In 10²¹ V/m², Vzz comes out as +31.3 (asymmetry 0.23) at U. That isn't given as a value, since the f shell may be partly filled, and this calculation can't be relied on for which of its orbitals are filled.", "By Löwdin's projections, S1's p orbital along the axis of Vzz holds 1.57 electrons, and the two across it 1.54 each on average; S3's p orbital along the axis of Vzz holds 1.56 electrons, and the two across it 1.56 each on average; S4's p orbital along the axis of Vzz holds 1.52 electrons, and the two across it 1.52 each on average. These counts move charge from anions to cations, so they compare only between sites with like neighbours, and to about 0.03 electron. In our tests an imbalance of under 0.2 electron followed the gradient poorly.", "Where the asymmetry is near 1, Vzz's sign and axis say little.", "The remaining notes are on the crystal's structure and ground state.", "The ground state's band edges weren't searched for again with spin–orbit coupling, so its gap with that may be too wide."]}, "run_times": {"this_property": ["r²SCAN+rVV10 single point with electric field gradients (44 atoms, 36 k-points, spin-polarised): 2.1 min on 16 vCPUs (AMD EPYC).", "r²SCAN+rVV10 single point (44 atoms, 36 k-points, spin-polarised): 5.4 min on 16 vCPUs (Intel Xeon).", "Together these used 2.0 vCPU-hours."]}}